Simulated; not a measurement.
{"formula": "FeO", "space_group": "P2_1/m", "property": "relaxed structure and ground state", "method": {"name": "vdW-DF-cx", "program": "VASP 6.6.1", "in_general": "The crystal is relaxed with density functional theory in VASP, a plane-wave PAW code, using vdW-DF-cx, a nonlocal van der Waals functional, with spin. DFT starts from a learned potential's guess (PET-MAD or PET-OMat) where that lies near the starting structure, and from the starting structure too where the guess goes far. A few collinear magnetic orders are tried wherever a moment survives, and the relaxation keeps the starting symmetry unless such an order lowers it. All this is at 0 K, for perfectly ordered crystals, without zero-point energy, spin–orbit coupling or a Hubbard U. VASP gives the energies, forces and stresses, and our own optimiser moves the atoms and the cell, with the stress corrected for the finite cutoff.", "caveats": ["This functional's exchange is a GGA's, which makes a magnetic insulator's gap far too narrow, or closes it. In our test rev-vdW-DF2 gave NiCl₂ 1.0 eV, where HSE06 gave 4.2.", "The ground state's runs didn't search the filling of the open d or f shell, so a state of lower energy, perhaps with a gap, may have been missed.", "Real wüstite lacks some of its Fe. This is ideal FeO, starting from the slightly rhombohedral cell that was measured at 10 K."]}, "notes": ["This functional's exchange is a GGA's, which makes a magnetic insulator's gap far too narrow, or closes it. In our test rev-vdW-DF2 gave NiCl₂ 1.0 eV, where HSE06 gave 4.2."], "caution": "Some of these results are doubtful; see the notes after them.", "structure": {"cell": {"a": 3.001, "b": 2.904, "c": 4.335, "beta": 96.41}, "sites": [["Fe", "2e", 0.1995, 0.25, 0.2144], ["O", "2e", 0.285, 0.25, 0.724]], "relaxed_in": "vdW-DF-cx", "starting_structure": "a measured one from the Crystallography Open Database", "before_relaxation": {"space_group": "R-3m", "cell": {"a": 3.037, "c": 7.553}, "sites": [["Fe", "3a", 0, 0, 0], ["O", "3b", 0, 0, 0.5]]}}, "values": {"volume_Å3_per_atom": 9.39, "density_g_per_cm3": 6.36, "formation_energy_eV_per_atom": -0.982, "band_gap_eV": 0.0, "magnetic_order": "antiferromagnetic", "net_spin_moment_μB_per_formula_unit": 0.0, "largest_atomic_spin_moment_μB": 3.27}, "measured": ["The calculation began from the structure of COD 9002669 (Fjellvåg et al., American Mineralogist 87, 347, 2002)."], "notes_on_the_results": {"notes": ["Relaxed FeO: space group P2_1/m, 4 atoms in the primitive cell, 9.39 Å³ per atom, 6.36 g/cm³", "The crystal began in space group R-3m with 2 atoms in the primitive cell, and lost some of that symmetry.", "Neighbours: Fe has 6 O at 2.09 to 2.20 Å and 2 Fe at 2.55 Å [FeO₆ octahedron, angles 83 to 107°]. O has 6 Fe at 2.09 to 2.20 Å.", "Formation energy: −0.982 eV per atom, from ferromagnetic bcc Fe (space group Im-3m) and O₂ molecules.", "Magnetism: antiferromagnetic, with no net moment. Spins are parallel out to 3.09 Å, and opposed in all of the Fe–Fe pairs at 3.21 Å and in all at 3.24 Å. The spins form (001) layers 1.9 to 2.5 Å apart, two up and two down. The pairs that O bridges at over 140° are Fe–O–Fe at 4.18 Å (166°), all parallel; and Fe–O–Fe at 4.33 Å (167°), all opposed. The moments within atomic spheres, whose radii are about 0.4 of each atom's shortest bond and so grow with it, are Fe ±3.27, O ±0.22 μB.", "This is the lowest state found from 13 collinear starts. On one structure from earlier in the search, far from the final one, rougher runs with fewer k-points give the states these energies in meV per Fe, by the share of Fe–Fe pairs that are opposed: none at 2.89 Å, all at 3.09 Å and all at 4.23 Å, −70; none at 2.89 Å, half at 3.09 Å and half at 4.23 Å, −53; parallel, 0; this order (1/3 at 2.89 Å, 1/3 at 3.09 Å and 1/3 at 4.23 Å), +18.8. With each relaxed and with the full k-points, this state lies 57 meV per Fe below parallel spins. The order that is lowest in the list ends 23 meV per Fe above this one. It seems to lack the change of structure that this one has. So that difference may be no coupling of the spins, and the pattern of the opposed spins is in doubt. The list leaves out further states, from +47 up.", "This order ends lower than in the list, after a relaxation that strains the crystal by up to 3.2% and shifts atoms by up to 0.21 Å.", "Parallel spins gain 29 meV per Fe by a distortion that changes the crystal's symmetry, to which an opposed order led, and the comparison allows for that.", "Band gap (vdW-DF-cx): none, so it is a metal. The density of states at the Fermi level, averaged over about 0.1 eV, is 0.49 per eV per atom."], "on_the_method": {"caveats": ["The order that is lowest in the list ends 23 meV per Fe above this one. It seems to lack the change of structure that this one has. So that difference may be no coupling of the spins, and the pattern of the opposed spins is in doubt."]}}, "run_times": {"this_calculation": ["VASP, vdW-DF-cx single point, 22 runs: from 11 s (2 atoms, 9×9×9 k-mesh, light settings) to 4.1 min (8 atoms, 616 k-points, spin-polarised) on 16 vCPUs, summing to 21 min.", "The learned potential PET-OMat, finite-difference Hessian to precondition DFT's relaxation, 12 runs: from 5 s (2 atoms) to 11 s (8 atoms) on 4 vCPUs, summing to 1.8 min.", "VASP, vdW-DF-cx relaxation, 12 runs (spin-polarised): from 2.9 min (4 atoms, 500 k-points, 5 steps) to 32 min (8 atoms, 240 k-points, 15 steps) on 16 vCPUs, summing to 2.0 h.", "VASP, vdW-DF-cx single point with band energies (8 atoms, 616 k-points, bands at 416 k-points, spin-polarised): 10 min on 16 vCPUs (AMD EPYC).", "Together these used 40 vCPU-hours."]}}